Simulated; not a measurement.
{"formula": "Ti4Rh3Zn", "space_group": "P4/mmm", "property": "orbital make-up of the electronic states", "method": {"name": "r²SCAN, with Löwdin's projections of the states", "program": "our DFT code", "known_error": "In our tests on 61 crystals, our DFT code and VASP agreed within 0.05 eV on a centre and 1 point on a share nine times in ten, but another choice of orbitals often changes a share by 10 to 60% of itself, and typically moves a centre by 0.1 eV, or by 0.3 for an early metal's d and 0.7 for a metal's p."}, "notes": ["Our DFT code projects the states on free atoms' orbitals, made orthogonal by Löwdin's method, and our own script averages over energy, so counts and shares are approximate.", "A shell's centre is the mean energy of the middle 80% of its filled states, over all its element's atoms, and its marks are the means around their 10% and 90% points. Its count includes its share of the bonds, so a formally empty shell has one too.", "In our tests against measurement (in arXiv:1505.05245 and arXiv:2007.11150), r²SCAN put the d states of Zn and Cd 1.6 to 3.2 eV too high.", "Energies are from the Fermi level, and states are counted down to −12 eV, or −17 for Ti 3d and Zn 3d. A shell may have gaps between its marks, so its centre is a mean and needn't be a level. Weight in a distant band can pull a mark far out, and the centre too.", "Densities of states are of both spins, and are converged to about 5%, except beside narrow peaks and in dips. Those at the Fermi level are averaged over about 0.1 eV, so beside a steep edge they take in its tail.", "The rest of the states lies in shells that aren't named, such as most elements' outer s, or in no orbital, as between the atoms. Most metals' empty p shells aren't projected on, so their neighbours' counts and shares take in part of that weight.", "The remaining notes are on the crystal's structure and ground state.", "r²SCAN can give a metal moments that are too large, or that the real one lacks, and can choose the wrong order."], "structure": {"cell": {"a": 2.938, "c": 13.875}, "sites": [["Ti", "2g", 0, 0, 0.1227], ["Ti", "2g", 0, 0, 0.3673], ["Rh", "1c", 0.5, 0.5, 0], ["Rh", "2h", 0.5, 0.5, 0.2415], ["Zn", "1d", 0.5, 0.5, 0.5]], "relaxed_in": "r²SCAN", "starting_structure": "a calculated one from the Alexandria database"}, "values": {"filled_shells": {"Ti 3d": {"electrons_per_atom": 2.8, "centre_eV": -2.26, "lower_mark_eV": -4.7, "upper_mark_eV": -0.3}, "Rh 4d": {"electrons_per_atom": 8.3, "centre_eV": -3.43, "lower_mark_eV": -4.8, "upper_mark_eV": -1.8}, "Zn 3d": {"electrons_per_atom": 9.9, "centre_eV": -7.32, "lower_mark_eV": -7.5, "upper_mark_eV": -7.1}}, "states_at_the_fermi_level_per_eV_per_atom": 0.83, "mean_states_per_eV_per_atom_in_ranges_from_the_fermi_level": {"−1.5 to 0 eV": 0.64, "−0.3 to 0 eV": 0.79, "0 to 0.3 eV": 0.97, "0 to 1.5 eV": 1.28}, "shares_at_the_fermi_level_percent": {"Ti 3d": 69, "Rh 4d": 18, "the rest": 13}, "states_at_the_fermi_level_per_eV_per_atom_of_its_element": {"Ti 3d": 1.14, "Rh 4d": 0.41, "Zn 3d": 0.015}}, "ground_state": {"method": "r²SCAN", "program": "our DFT code", "energy_above_hull_meV_per_atom": 73, "magnetic_order": "antiferromagnetic"}, "notes_on_the_results": {"notes": ["Within 1.5 eV of the Fermi level the density of states, per eV and atom and averaged over about 0.1 eV, is highest (1.55) at the upper end of that range. Within 1.5 eV of the Fermi level it is lowest (0.45) at −1.45 eV."]}, "run_times": {"this_property": ["Our DFT code, r²SCAN single point with density of states (8 atoms, 432 k-points, 2,420-point k-mesh for the density of states, spin-polarised): 69 s on 16 vCPUs (AMD EPYC)."]}}